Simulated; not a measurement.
{"formula": "Y3ScSb4", "space_group": "Cmmm", "property": "Bader charges", "method": {"name": "r²SCAN+rVV10, with Bader's analysis of the density", "program": "our DFT code", "known_error": "In our tests on over 100 crystals, our DFT code's and VASP's mean charges of an element differed by 0.01 e in the median, and by about 0.3 e at most, in perchlorates, where our DFT code's match a calculation with all the electrons."}, "notes": ["A Bader charge is not an oxidation state: in a salt it's usually smaller, and in an alloy it also counts how the atoms share the space.", "Our own script averages the atoms' charges, and gives any maximum of the density on a bond between two like atoms of a non-metal or metalloid to those atoms.", "Electrons between the atoms, as in an electride, count as an atom's unless the density has a maximum there.", "The values leave out spin–orbit coupling."], "structure": {"cell": {"a": 8.633, "b": 12.216, "c": 4.319}, "sites": [["Y", "2a", 0, 0, 0], ["Y", "4f", 0.25, 0.25, 0.5], ["Sc", "2b", 0.5, 0, 0], ["Sb", "4h", 0.2598, 0, 0.5], ["Sb", "4i", 0, 0.2549, 0]], "relaxed_in": "r²SCAN+rVV10", "starting_structure": "a calculated one from the Alexandria database"}, "values": {"mean_charges_e": {"Y": 1.73, "Sc": 1.61, "Sb": -1.7}, "mean_basin_volumes_Å3": {"Y": 16.7, "Sc": 12.7, "Sb": 41.3}}, "ground_state": {"method": "r²SCAN+rVV10", "program": "our DFT code", "energy_above_hull_meV_per_atom": 14, "magnetic_order": "none"}, "run_times": {"this_property": ["Our DFT code, r²SCAN+rVV10 single point with Bader charges (8 atoms, 384 k-points): 23 s on 4 vCPUs (AMD EPYC)."]}}